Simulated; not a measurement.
{"film": "amorphous Ga₂O₃", "defect": "one H in an oxygen vacancy", "method": "Plane-wave PAW DFT in VASP 6.6.1, with the potentials In_d, Ga_d_GW, Zn, O and H, at 450 eV, in a periodic amorphous cell of about 72 metal atoms, made self-consistent at the one k-point (¼, ¼, ¼). Each run begins with a rough one in PBEsol, which in a charged cell gives a BRMIX warning, as it starts from neutral atoms. Every run is a single point at a structure that r²SCAN relaxed in our DFT code, in a cell that a learned potential had quenched. A defect's structure is a minimum from a search about one site. It needn't be the lowest there, nor its charge the stable one. The cell has one defect for about 100 O, and a uniform background cancels any charge. Its O are matched to the perfect film's by the least movement, which also names any vacant site, and a distance from the defect is from the nearest of that site and its H. r²SCAN and LAK are meta-GGAs, and HSE06 is a screened hybrid. A quadrupole coupling, as NMR sees it, is C_Q = eQV_zz/h, where V_zz is the largest principal value in size of the electric field gradient at the nucleus, with the atoms at rest and no spin. η is that tensor's asymmetry, from 0 to 1, and near 1 the sign of C_Q means little. Q is 2.85783 for ²H, −25.58 for ¹⁷O, 772 for ¹¹⁵In, 107 for ⁷¹Ga and 122 for ⁶⁷Zn, in mb (Pyykkö, Mol. Phys. 116, 1328, 2018), the last good to 8%. The cores are frozen, so their polarisation is left out. The atoms described are any H, any hydroxyl's O, the nearest metal to any H on metal and, where electrons are trapped, the nearby metal or pair of metals whose spheres gain most s electrons in r²SCAN. Beside an H, those must also match the metals that hold the electrons in our DFT code. If that leaves no O or no metal, the most changed one is added, which is that within 4 Å whose 1s level the defect moves most, up or down. In, Ga and Zn count as bonded to O within 2.65, 2.35 and 2.5 Å, and to H within 2.45, 2.2 and 2.25, and H to O within 1.3.", "film's_making": "The film is modelled by 8 cubic, periodic and stoichiometric cells of 180 atoms, with no surface and no hydrogen of their own. A learned potential cooled each from a melt, at 10 K/ps from 1,900 to 700 K, at no pressure. r²SCAN relaxed the cells to zero pressure, though a cube keeps a shear stress of about 1 GPa, and aged them: it put a vacancy (neutral, and +2) or a proton at each O, or a hydride beside each metal atom, relaxed, undid that and relaxed again, and kept any form that was over 0.04 eV lower with no O–O or metal–metal bond. A wider search can still find lower ones. A sputtered or ALD film isn't made so, and its structure may differ.", "known_errors": "Against PySCF's r²SCAN with all electrons in 11 small molecules, the gradients at In, Ga and Zn were on average 10 to 12% too small with the usual potentials, and 2 to 4% with semicore ones, which free the next s and p shells. With either they were about 4% too small at O, and 3% too large at H. In four cells of amorphous InGaZnO₄, semicore potentials raised In's by 10%, Ga's by 9% and Zn's by 4%. No value here is corrected for that. In five defects' cells with the usual potentials, a cutoff of 600 eV or four k-points moved an element's in r²SCAN by under 1% on average. No larger cell was tried, and no second code has repeated a film.", "lab_check": "Against seven measured couplings of Zn, Ga and O in crystalline oxides and hydroxides, r²SCAN's median miss was 20%, which misses our bar of 15%, LAK's 20% and HSE06's 18%. r²SCAN's were 20 to 26% too small at three Ga, 43% at the one Zn, and up to 17% too large at three O. With semicore potentials, which we tried afterwards, its median miss was 18%. We found none at In or H, or in a film.", "series": "Quadrupole couplings: single H atoms in oxygen vacancies in amorphous Ga₂O₃", "cell": {"name": "cell 4, site 93", "atoms_with_no_defect": "Ga72 O108", "side_Å": 12.82, "film's_density_g/cm³": 5.26}, "charge": "−1", "hydrogen_is": "H on metal", "metals_about_the_vacant_site_in_the_perfect_film": "Ga4", "atoms_within_4_Å_of_the_defect_or_described_below,_by_their_numbers_in_this_cell,_xyz_in_Å": "the vacant site: -0.44 -0.15 -0.20; H 179: 0.00 0.00 0.00; Ga 41: 1.02 1.24 0.39; Ga 31: 0.35 -1.68 0.70; Ga 45: -2.37 0.80 -0.64; Ga 38: -0.24 -1.07 -2.26; O 113: 1.02 -1.77 -1.08; O 131: -1.85 -0.15 -2.17; O 88: -1.17 -1.27 1.84; O 94: -1.87 1.45 1.01; O 110: 0.82 0.92 2.27; O 176: 0.68 0.69 -2.60; O 79: 0.16 2.83 -0.06; O 139: -3.49 -0.44 0.12; O 125: 1.86 -1.77 1.77; Ga 10: -2.84 -0.30 1.89; O 134: -1.37 -2.81 -2.03; O 135: -0.39 -3.39 0.75; Ga 49: 1.67 -0.50 3.09; Ga 42: 3.41 1.15 0.05; Ga 7: 2.46 0.27 -2.88; O 157: -3.07 2.30 -1.47; Ga 14: -1.49 3.27 1.33; Ga 9: -1.92 -3.09 1.94; Ga 16: -0.56 -4.01 -0.93", "about_this_form": ["A wider search in r²SCAN has since found a lower form at this site and charge.", "Its H is bonded as at charge +1, and metals nearby trap the two further electrons. Except in Ga-rich films with no In, such forms nearly always lie over their site's form at +1 in HSE06, even with the Fermi level at the conduction edge."], "nuclei": [{"nucleus": "²H of atom 179", "is": "an H on metal", "neighbours_(and_how_many_O_each_metal_has)": "Ga at 1.66 Å (2 O), Ga at 1.86 Å (4 O); nearest O at 2.31 and 2.52 Å", "C_Q_MHz": {"r²SCAN": 0.057, "LAK": 0.059, "HSE06": 0.06}, "η": {"r²SCAN": 0.55, "LAK": 0.56, "HSE06": 0.58}}, {"nucleus": "¹⁷O of atom 131", "is": "the most changed O within 4 Å", "neighbours_(and_how_many_O_each_metal_has)": "Ga at 1.85 Å (5 O), Ga at 1.88 Å (4 O), Ga at 1.90 Å (4 O)", "from_the_defect_Å": 2.42, "in_the_perfect_film": "Ga at 1.84 Å (4 O), Ga at 1.89 Å (6 O), Ga at 1.90 Å (5 O)", "moved_from_there_Å": 0.16, "in_the_perfect_film_in_r²SCAN": {"C_Q_MHz": 6.15, "η": 0.18}, "C_Q_MHz": {"r²SCAN": 7.38, "LAK": 7.04, "HSE06": 7.52}, "η": {"r²SCAN": 0.14, "LAK": 0.15, "HSE06": 0.13}}, {"nucleus": "⁷¹Ga of atom 41", "is": "a metal with a share of the trapped electrons", "neighbours": "O at 1.87 and 1.91 Å; H at 1.66 Å; nearest metal Ga at 2.41 Å", "from_the_defect_Å": 1.66, "in_the_perfect_film": "O at 1.77, 1.85, 1.86 and 1.87 Å; nearest metal Ga at 2.90 Å", "moved_from_there_Å": 0.68, "s_electrons_gained_in_r²SCAN": 0.13, "in_the_perfect_film_in_r²SCAN": {"C_Q_MHz": -25.5, "η": 0.49}, "C_Q_MHz": {"r²SCAN": -20.6, "LAK": -22.3, "HSE06": -21.7}, "η": {"r²SCAN": 0.84, "LAK": 0.79, "HSE06": 0.84}}, {"nucleus": "⁷¹Ga of atom 42", "is": "a metal with a share of the trapped electrons", "neighbours": "O at 1.86, 1.89 and 1.94 Å; nearest metal Ga at 2.41 Å", "from_the_defect_Å": 3.6, "in_the_perfect_film": "O at 1.82, 1.83, 1.87 and 1.92 Å; nearest metal Ga at 2.81 Å", "moved_from_there_Å": 1.13, "s_electrons_gained_in_r²SCAN": 0.1, "in_the_perfect_film_in_r²SCAN": {"C_Q_MHz": -20.0, "η": 0.97}, "C_Q_MHz": {"r²SCAN": 20.8, "LAK": 21.6, "HSE06": 21.6}, "η": {"r²SCAN": 0.48, "LAK": 0.56, "HSE06": 0.5}}], "other_atoms_within_4_Å": {"columns": "the atom (and its neighbours), its distance from the defect in Å, C_Q in MHz in the perfect film in r²SCAN, the same here in r²SCAN, LAK and HSE06, and η here in r²SCAN", "rows": ["Ga 31 (4 O and 1 H, was 5 O) 1.86 7.0 7.8 7.8 8.4 0.95", "Ga 45 (4 O, was 5 O) 2.19 9.7 27.3 27.5 28.1 0.18", "Ga 38 (5 O, was 6 O) 2.26 -17.0 -19.4 -19.8 -20.2 0.43", "O 113 (Ga3) 2.31 3.61 4.99 4.78 5.10 0.37", "O 88 (Ga3) 2.44 -4.39 -4.05 -3.85 -4.17 0.87", "O 94 (Ga3) 2.46 4.65 6.13 5.86 6.27 0.50", "O 110 (Ga3) 2.58 5.86 5.15 4.84 5.33 0.30", "O 176 (Ga3) 2.78 4.38 3.89 3.70 3.99 0.71", "O 79 (Ga3, was Ga2) 2.83 -5.44 5.51 5.14 5.70 0.37", "O 139 (Ga3) 3.07 5.18 4.48 4.15 4.70 0.45", "O 125 (Ga3) 3.12 5.68 5.43 5.14 5.59 0.52", "Ga 10 (5 O, was 4 O) 3.18 20.4 -17.8 -18.0 -18.7 0.72", "O 134 (Ga3) 3.36 5.41 5.62 5.20 5.81 0.34", "O 135 (Ga3) 3.38 3.89 3.62 3.27 3.81 0.59", "Ga 49 (4 O) 3.55 -20.0 -17.9 -17.9 -18.5 0.64", "Ga 7 (4 O) 3.80 -18.8 -18.1 -18.2 -18.7 0.32", "O 157 (Ga3) 3.81 6.39 5.95 5.65 6.10 0.35", "Ga 14 (5 O, was 4 O) 3.83 12.3 -10.2 -10.4 -10.8 0.32", "Ga 9 (5 O) 3.93 15.3 17.4 17.4 18.0 0.63", "Ga 16 (4 O) 3.93 13.9 12.4 12.4 12.8 0.52"]}, "run_times": ["r²SCAN ground state, with core levels and field gradients, in VASP, 2 runs (180 atoms): 483 to 618 s each on 16 vCPUs (Intel Xeon).", "LAK ground state, with core levels and field gradients, in VASP (180 atoms): 576 s on 16 vCPUs (Intel Xeon).", "HSE06 ground state, with core levels and field gradients, in VASP (180 atoms): 2,120 s on 16 vCPUs (Intel Xeon)."]}